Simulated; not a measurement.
{"formula": "TaRh2Pt", "space_group": "P4/mmm", "property": "optical response and colour of a metal", "method": {"name": "r²SCAN", "program": "dft", "known_error": "In our tests on 21 metals, its reflectance near 633 nm missed the measured one by 4 percentage points in the median, but by 19 to 28 in copper, TiN and AuAl₂, and in an earlier test by 38 in VN."}, "notes": ["The spectrum is that of independent particles, without local fields or spin–orbit coupling. The free electrons' damping isn't calculated, but taken as 0.1 eV. The transitions between bands are smeared by 0.1 eV, and their lifetimes, which would smooth peaks and dips, are left out.", "A reflectance is a flat surface's at normal incidence, and the colour is that of its mirror reflection in daylight. They and ε are means over polarisations. The film is free-standing and has that mean ε, and the sunlight is AM1.5G. The sphere is far smaller than the wavelength, and a value for a range is a mean over photon energy. The dip is the lowest clear local minimum from 390 to 750 nm, and its place is only rough.", "The lowest plasmon is taken as the first energy at which ε₁ rises through zero with an ε₂ under 2, or under 5 if that zero is sharp."], "structure": {"cell": {"a": 3.927, "c": 3.832}, "sites": [["Ta", "1a", 0, 0, 0], ["Rh", "2e", 0, 0.5, 0.5], ["Pt", "1c", 0.5, 0.5, 0]], "relaxed_in": "r²SCAN", "starting_structure": "a calculated one from the Open Quantum Materials Database"}, "values": {"unscreened_plasma_energy_of_free_electrons_eV": 4.71, "least_unscreened_plasma_energy_over_polarisations_eV": 4.55, "polarisation_of_plasmon_and_onset": "none, as they are those of the mean ε", "lowest_plasmon_eV": null, "interband_onset_eV": null, "reflectance_percent": {"450 nm": 60, "550 nm": 62, "633 nm": 59, "650 nm": 57}, "permittivity_at_633_nm": {"ε1": 28, "ε2": 37}, "dip_in_reflectance": {"wavelength_nm": 740, "reflectance_percent": 51}, "interband_ε2": {"0.5 eV": 8.9, "0.75 eV": 26, "1 eV": 35, "1.25 eV": 36, "1.5 eV": 26, "2 eV": 40, "3 eV": 37, "5 eV": 9.8}, "colour_CIELAB": {"L*": 82, "a*": 0, "b*": 1, "C*": 1}, "sunlight_absorbed_by_an_opaque_piece_percent": 41, "daylight_through_a_10_nm_film_percent": 10, "width_of_hyperbolic_range_eV": 0.0, "absorption_of_a_small_sphere_in_water_um2_per_um3": {"400 to 700 nm": 6.1, "700 to 1350 nm": 3.3}, "mean_interband_ε2_from_800_to_2500_nm": 29}, "ground_state": {"method": "r²SCAN", "program": "dft", "energy_above_hull_meV_per_atom": 0, "magnetic_order": "none"}, "notes_on_the_results": {"notes": ["The free electrons' plasma energy is 4.71 eV (4.8 across c and 4.5 along c). The mean ε₁ first rises through zero at 0.61 eV, but with an ε₂ of 26 that is too damped to count as a plasmon. The mean ε has no plasmon up to 24 eV.", "Up to 8 eV, the mean ε₂ of the transitions between bands has local peaks of 37 at 1.1 eV, 42 at 2.2 eV and 38 at 3.2 eV. It is already over 1 at 0.3 eV, the lowest energy that is looked at, so no onset is given.", "At 633 nm, depending on the polarisation, it reflects 60% across c and 57% along c, a contrast of 3 points.", "Between 0.5 and 5 eV, a small sphere of it in water absorbs with its most prominent peak at 1.56 eV, where its cross-section for each volume is 4.6 μm² per μm³ and ε is 13 + 25i for the polarisation that absorbs most. By 5 eV that cross-section has risen further, to 42. The sphere's plasmon needs ε₁ near −3.5 and a small ε₂.", "From 3.06 eV to 3.20 eV, ε₁ is negative for one polarisation and positive for another. But to count as hyperbolic it has to be larger in size than ε₂ in both, and no such range is 0.05 eV wide. Within that stretch it comes nearest at 3.13 eV, where ε is 2.3 + 36i across c and −2.9 + 43i along c."]}, "run_times": {"this_property": ["r²SCAN single point with independent-particle optics (4 atoms, 972 k-points, 72 bands, k·p interpolation between the k-points): 65 s on 4 vCPUs (AMD EPYC)."]}}